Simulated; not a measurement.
{"formula": "PtSi3P2", "space_group": "P1", "property": "point defect", "of": {"defect": "C on P's site", "site": ["P", "1a", 0.9427, 0.5554, 0.6046]}, "method": {"name": "HSE06 supercell at one k-point, with the atoms held where r²SCAN left them after a search in PBEsol, and corrected for its size", "program": "VASP 6.6.1, with our DFT code for the band gap and the permittivities, and pydefect 0.10.1 for the correction"}, "notes": ["This method can miss carriers that trap themselves on low-spin Co in its oxides, so it may miss one on Pt here, and a shallow level may in truth be deep.", "Only the nearest neighbours are listed, so longer bonds may be left out.", "A shallow level's depth isn't the hybrid's own, since the model takes its mass and permittivity from the study in r²SCAN."], "caution": "Some of these results are doubtful; see the notes after them.", "values": {"host_band_gap_eV": 1.02, "stable_charges": [0, -1], "transition_levels": [{"charges": "0/-1", "above_valence_band_eV": 0.01, "below_conduction_band_eV": 1.0, "kind": "shallow acceptor"}]}, "structure": {"cell": {"a": 4.868, "b": 5.502, "c": 8.104, "alpha": 91.51, "beta": 93.48, "gamma": 108.03}, "sites": [["Pt", "1a", 0, 0, 0], ["Pt", "1a", 0.1471, 0.283, 0.442], ["Si", "1a", 0.2045, 0.7375, 0.8379], ["Si", "1a", 0.3245, 0.0389, 0.2457], ["Si", "1a", 0.5012, 0.3092, 0.6743], ["Si", "1a", 0.7083, 0.6155, 0.1107], ["Si", "1a", 0.8134, 0.2471, 0.1961], ["Si", "1a", 0.8156, 0.8932, 0.5152], ["P", "1a", 0.339, 0.403, 0.9203], ["P", "1a", 0.4431, 0.682, 0.3273], ["P", "1a", 0.6423, 0.9778, 0.7593], ["P", "1a", 0.9427, 0.5554, 0.6046]], "relaxed_in": "r²SCAN", "starting_structure": "a calculated one from the Materials Project"}, "ground_state": {"method": "r²SCAN", "program": "our DFT code", "energy_above_hull_meV_per_atom": 0, "magnetic_order": "none"}, "notes_on_the_results": {"notes": ["Charges from +1 to −1 were calculated, in a supercell of 48 atoms whose images lie 9.7 Å apart. There, at one mean-value k-point, away from Γ, VASP relaxed twelve defect structures with PBEsol, and then, with r²SCAN, the best at each charge that the defect held. A relaxation stops, often at its first step in the second functional, once it is predicted to gain under 4 meV more in the first or 8 meV in the second, and that gain is counted. One that runs out of steps may have up to 50 meV left. The size correction (after Kumagai and Oba) uses a static permittivity of 17.3 to 18.7 by axis. Of three sites it is on the one that is lowest at a charge of −1, by 0.20 and 0.71 eV in PBEsol. Its other charges were started only there, and on another site its levels may differ. Of the four sites that P has, only three were calculated.", "VASP then ran HSE06 on two of the defect's structures and on the perfect cell, with the atoms held. Those are the states that were stable in r²SCAN or might become so, and the hybrid hasn't tested any other charge. The valence-band top is the perfect cell's highest level, moved by r²SCAN's step from its k-point to the true top, and the gap of 1.0 eV is HSE06's by our DFT code. These values leave out spin–orbit coupling, which narrows the ground state's gap by 0.02 eV.", "As the Fermi level rises through the gap, the defect's charge goes from 0 to −1. (0/−1) is shallow: no deeper state of its hole was found, and a hydrogen-like model with a calculated band mass of 0.35 free-electron masses binds it by roughly 0.014 eV. No positive state was found to be stable in the gap.", "Counting from the valence-band top, the study from r²SCAN's energies, in the same gap, has (0/−1) shallow, about 0.014 eV from the valence-band top by a hydrogen-like model.", "At a charge of −1, it has 3 Si at 1.90 Å and 1 Pt at 2.56 Å, where P had 3 Si at 2.24 to 2.27 Å and 1 Pt at 2.44 Å.", "In HSE06 some of the charge is in a band at a charge of 0, so that state is left out.", "These further numbers aren't settled. A state at a charge of 0 isn't counted, since some of the charge is in a band. If it is counted, then by HSE06's own states, at 0 and −1, (0/−1) lies 0.01 eV inside the valence band. The energy of so spread a hole depends on the cell. At its one k-point, the perfect crystal's highest filled level lies 0.43 eV below the valence-band top, and the hole gains up to 0.16 eV by exchange with itself.", "The remaining notes are on the crystal's structure and ground state.", "At its size, the gap in r²SCAN is typically 20 to 40% too narrow, by our tests, and can be under half the real one."], "on_the_method": {"known_error": "Only two deep acceptors' levels were checked, which were 0.06 and 0.13 eV deeper than measured."}}, "run_times": {"this_property": ["Our DFT code, r²SCAN single point (12 atoms, 48 k-points): 16 s on 4 vCPUs (AMD EPYC).", "Our DFT code, HSE06 single point with band energies (12 atoms, 80 k-points, bands at 7 k-points): 3.8 min on 16 vCPUs (AMD EPYC).", "Our DFT code, r²SCAN single point with band energies (12 atoms, 96 k-points, bands at 4 k-points): 19 s on 4 vCPUs (AMD EPYC).", "Our DFT code, r²SCAN DFPT Γ-point phonons, permittivity and Born charges with their ground state (12 atoms, 120 k-points, further k-points of its own for the field's response): 2.0 min on 16 vCPUs (AMD EPYC).", "pydefect, finite-size charge corrections, 12 runs: 2 to 3 s each on 4 vCPUs (AMD EPYC), summing to 26 s.", "Its runs, timed or not, include those on the perfect crystal, and the semilocal search for the defect's structures."]}}